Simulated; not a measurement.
{"formula": "C13H19NO3", "space_group": "P-1", "property": "electric field gradients and quadrupole couplings", "method": {"name": "r²SCAN+rVV10", "program": "dft", "known_error": "In our tests on 74 crystals, 83 quadrupole couplings of various elements lay typically 10% from the measured ones, and within 25% four times in five, though small ones can be far off."}, "notes": ["The gradients are for atoms at rest. Vzz is the tensor's principal value of largest size. A coupling is the size of eQVzz/h, for the isotope's tabulated quadrupole moment Q (Stone, IAEA, INDC(NDS)-0833, 2021). A site's number counts its element's sites in the structure's order.", "Our tests had no ²H, and no ¹⁴N in a molecule. Where water or a CH₃, NH₃ or NH₄ group turns, a measured coupling is an average, and can be far smaller.", "The remaining notes are on the crystal's structure and ground state.", "In a crystal of molecules, the gap in r²SCAN+rVV10 was typically 35 to 45% narrower than by G₀W₀ in our tests."], "caution": "Some of these results are doubtful; see the notes after them.", "values": {"sites": {"C1": {"Vzz_1e21_V_per_m2": 0.53, "asymmetry": 0.86}, "C2": {"Vzz_1e21_V_per_m2": -0.33, "asymmetry": 0.84}, "C3": {"Vzz_1e21_V_per_m2": -2.97, "asymmetry": 0.58}, "C4": {"Vzz_1e21_V_per_m2": 2.42, "asymmetry": 0.24}, "C5": {"Vzz_1e21_V_per_m2": 3.06, "asymmetry": 0.14}, "C6": {"Vzz_1e21_V_per_m2": 2.54, "asymmetry": 0.12}, "C7": {"Vzz_1e21_V_per_m2": 0.45, "asymmetry": 0.09}, "C8": {"Vzz_1e21_V_per_m2": -0.31, "asymmetry": 0.6}, "C9": {"Vzz_1e21_V_per_m2": 2.08, "asymmetry": 0.31}, "C10": {"Vzz_1e21_V_per_m2": -0.45, "asymmetry": 0.47}, "C11": {"Vzz_1e21_V_per_m2": -3.28, "asymmetry": 0.22}, "C12": {"Vzz_1e21_V_per_m2": 1.58, "asymmetry": 0.8}, "C13": {"Vzz_1e21_V_per_m2": 3.41, "asymmetry": 0.49}, "H1": {"Vzz_1e21_V_per_m2": 2.73, "asymmetry": 0.03, "isotope": "2H", "quadrupole_coupling_size_MHz": 0.188, "highest_NQR_line_MHz": 0.142}, "H2": {"Vzz_1e21_V_per_m2": 2.73, "asymmetry": 0.02, "isotope": "2H", "quadrupole_coupling_size_MHz": 0.188, "highest_NQR_line_MHz": 0.142}, "H3": {"Vzz_1e21_V_per_m2": 2.71, "asymmetry": 0.02, "isotope": "2H", "quadrupole_coupling_size_MHz": 0.187, "highest_NQR_line_MHz": 0.142}, "H4": {"Vzz_1e21_V_per_m2": 2.91, "asymmetry": 0.07, "isotope": "2H", "quadrupole_coupling_size_MHz": 0.201, "highest_NQR_line_MHz": 0.154}, "H5": {"Vzz_1e21_V_per_m2": 3.0, "asymmetry": 0.17, "isotope": "2H", "quadrupole_coupling_size_MHz": 0.207, "highest_NQR_line_MHz": 0.164}, "H6": {"Vzz_1e21_V_per_m2": 2.7, "asymmetry": 0.03, "isotope": "2H", "quadrupole_coupling_size_MHz": 0.187, "highest_NQR_line_MHz": 0.141}, "H7": {"Vzz_1e21_V_per_m2": 3.42, "asymmetry": 0.19, "isotope": "2H", "quadrupole_coupling_size_MHz": 0.236, "highest_NQR_line_MHz": 0.188}, "H8": {"Vzz_1e21_V_per_m2": 2.88, "asymmetry": 0.09, "isotope": "2H", "quadrupole_coupling_size_MHz": 0.199, "highest_NQR_line_MHz": 0.154}, "H9": {"Vzz_1e21_V_per_m2": 2.81, "asymmetry": 0.02, "isotope": "2H", "quadrupole_coupling_size_MHz": 0.194, "highest_NQR_line_MHz": 0.147}, "H10": {"Vzz_1e21_V_per_m2": 2.92, "asymmetry": 0.07, "isotope": "2H", "quadrupole_coupling_size_MHz": 0.202, "highest_NQR_line_MHz": 0.155}, "H11": {"Vzz_1e21_V_per_m2": 2.72, "asymmetry": 0.02, "isotope": "2H", "quadrupole_coupling_size_MHz": 0.188, "highest_NQR_line_MHz": 0.142}, "H12": {"Vzz_1e21_V_per_m2": 3.87, "asymmetry": 0.12, "isotope": "2H", "quadrupole_coupling_size_MHz": 0.268, "highest_NQR_line_MHz": 0.209}, "H13": {"Vzz_1e21_V_per_m2": 2.68, "asymmetry": 0.06, "isotope": "2H", "quadrupole_coupling_size_MHz": 0.185, "highest_NQR_line_MHz": 0.142}, "H14": {"Vzz_1e21_V_per_m2": 2.78, "asymmetry": 0.03, "isotope": "2H", "quadrupole_coupling_size_MHz": 0.192, "highest_NQR_line_MHz": 0.146}, "H15": {"Vzz_1e21_V_per_m2": 2.82, "asymmetry": 0.03, "isotope": "2H", "quadrupole_coupling_size_MHz": 0.195, "highest_NQR_line_MHz": 0.148}, "H16": {"Vzz_1e21_V_per_m2": 2.7, "asymmetry": 0.03, "isotope": "2H", "quadrupole_coupling_size_MHz": 0.187, "highest_NQR_line_MHz": 0.141}, "H17": {"Vzz_1e21_V_per_m2": 2.73, "asymmetry": 0.02, "isotope": "2H", "quadrupole_coupling_size_MHz": 0.188, "highest_NQR_line_MHz": 0.142}, "H18": {"Vzz_1e21_V_per_m2": 2.73, "asymmetry": 0.06, "isotope": "2H", "quadrupole_coupling_size_MHz": 0.188, "highest_NQR_line_MHz": 0.144}, "H19": {"Vzz_1e21_V_per_m2": 2.72, "asymmetry": 0.02, "isotope": "2H", "quadrupole_coupling_size_MHz": 0.188, "highest_NQR_line_MHz": 0.142}, "O1": {"Vzz_1e21_V_per_m2": 15.0, "asymmetry": 0.85, "isotope": "17O", "quadrupole_coupling_size_MHz": 9.27, "highest_NQR_line_MHz": 2.51}, "O2": {"Vzz_1e21_V_per_m2": -14.0, "asymmetry": 0.59, "isotope": "17O", "quadrupole_coupling_size_MHz": 8.65, "highest_NQR_line_MHz": 2.45}, "O3": {"Vzz_1e21_V_per_m2": 15.2, "asymmetry": 0.74, "isotope": "17O", "quadrupole_coupling_size_MHz": 9.39, "highest_NQR_line_MHz": 2.59}, "N": {"Vzz_1e21_V_per_m2": -7.5, "asymmetry": 0.17, "Vzz_axis": "at 88° to the line to its nearest atom, an H", "isotope": "14N", "quadrupole_coupling_size_MHz": 3.71, "highest_NQR_line_MHz": 2.94}}}, "structure": {"cell": {"a": 5.22, "b": 10.34, "c": 10.993, "alpha": 94.3, "beta": 102.14, "gamma": 102.64}, "sites": [["C", "2i", 0.0201, 0.4178, 0.3152], ["C", "2i", 0.0651, 0.5683, 0.3418], ["C", "2i", 0.1964, 0.7574, 0.0688], ["C", "2i", 0.216, 0.8934, 0.0888], ["C", "2i", 0.2572, 0.6463, 0.7676], ["C", "2i", 0.3278, 0.0701, 0.7897], ["C", "2i", 0.3322, 0.1456, 0.4715], ["C", "2i", 0.3421, 0.6361, 0.4241], ["C", "2i", 0.3489, 0.2063, 0.8068], ["C", "2i", 0.3811, 0.7859, 0.457], ["C", "2i", 0.4159, 0.7061, 0.1226], ["C", "2i", 0.4539, 0.9814, 0.1577], ["C", "2i", 0.4638, 0.126, 0.1705], ["H", "2i", 0.0435, 0.3739, 0.4033], ["H", "2i", 0.0397, 0.6099, 0.2525], ["H", "2i", 0.0919, 0.4084, 0.6139], ["H", "2i", 0.0441, 0.9312, 0.0488], ["H", "2i", 0.1448, 0.2806, 0.052], ["H", "2i", 0.1745, 0.3946, 0.2692], ["H", "2i", 0.1255, 0.8242, 0.7934], ["H", "2i", 0.1413, 0.0058, 0.7332], ["H", "2i", 0.1878, 0.1572, 0.5282], ["H", "2i", 0.182, 0.2474, 0.7656], ["H", "2i", 0.2386, 0.8035, 0.5131], ["H", "2i", 0.2381, 0.5224, 0.0552], ["H", "2i", 0.2863, 0.6025, 0.8557], ["H", "2i", 0.2776, 0.189, 0.385], ["H", "2i", 0.3083, 0.0388, 0.4463], ["H", "2i", 0.3302, 0.8303, 0.3703], ["H", "2i", 0.3757, 0.5893, 0.5106], ["H", "2i", 0.4155, 0.6279, 0.7223], ["H", "2i", 0.4964, 0.6181, 0.3753], ["O", "2i", 0.0294, 0.3309, 0.0014], ["O", "2i", 0.2532, 0.1683, 0.1485], ["O", "2i", 0.4068, 0.5742, 0.1096], ["N", "2i", 0.2923, 0.7897, 0.7915]], "relaxed_in": "r²SCAN+rVV10", "starting_structure": "a measured one from the Crystallography Open Database"}, "ground_state": {"method": "r²SCAN+rVV10", "program": "dft", "energy_above_hull_meV_per_atom": 111, "magnetic_order": "none"}, "notes_on_the_results": {"notes": ["By Löwdin's projections, N's p orbital along the axis of Vzz holds 1.60 electrons, and the two across it 1.23 each on average. These counts move charge from anions to cations, so they compare only between sites with like neighbours, and to about 0.03 electron. In our tests such counts followed large changes of a gradient, but not always those of about 10%.", "Where the asymmetry is near 1, Vzz's sign and axis say little."]}, "run_times": {"this_property": ["r²SCAN+rVV10 single point with electric field gradients (72 atoms, 84 k-points): 35 s on 16 vCPUs (Intel Xeon).", "r²SCAN+rVV10 single point (72 atoms, 84 k-points): 54 s on 16 vCPUs (Intel Xeon).", "Together these used 24 vCPU-minutes."]}}